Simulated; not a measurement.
{"step": "Ta(NH3)Cl2* → Ta(HCl)(NH2)Cl*", "face": "ε-TaN(10-11)", "about": "Part of a network of reactions for the thermal atomic layer deposition of TaN on itself. The slab was cut from the crystal at rev-vdW-DF2's lattice (a = 5.210, c = 2.913 Å), and is 9.2 Å thick, with its lowest 58% of atoms held and N outermost. In rev-vdW-DF2 it had the lowest surface energy of 12 endings with the film's own formula, of 4 low-index faces that aren't polar, each in its smallest cell. In rev-vdW-DF2's tests of this slab with Cl, CO and an adatom, a finer k-mesh than the energies' moved an energy of adsorption by up to 0.02 eV (0.7%), a wider cell (where the site was the same) by 0.006 eV (0.3%), and more held layers by 0.03 eV (1.1%), where the percentages are of those energies' mean size. Vibrations are taken on a rigid slab, so by the reduced mass the stretch of a bond to one of its N, other than H's, can be a quarter or more too low. The film is taken to be this form of the crystal, though it may grow in another, or be amorphous.", "method": "Plane-wave PAW DFT in our DFT code. rev-vdW-DF2 made the structures and vibrations, from starts that learned potentials proposed, and r²SCAN+rVV10, optB88-vdW and RPBE are single points on those structures. optB88-vdW is close kin to rev-vdW-DF2, so their agreement shows little, and RPBE has no dispersion, so it binds large fragments too weakly. A star marks what is adsorbed. Each fragment is alone in its cell on a clean face, where a film that grows is crowded and rough. Energies are electronic, with no zero-point energy unless they say so. The slab is Ta48N48, with its lowest 56 atoms held, in a cell of 1.12 nm² by 25 Å, with a dipole correction. Its k-mesh is 2×2 shifted for structures and 3×3 shifted for energies, which are extrapolated from a Gaussian smearing of 0.2 eV. Each energy had a search for lower electronic states. rev-vdW-DF2's also tested for a magnet, and the other methods have spin only where it found one. Wavenumbers are with the slab held still, so by the reduced mass the stretch of a bond to one of its atoms is too low, by up to about half where that atom is much the lighter. Reactants and products are each at their lowest found, and apart, from runs that aren't among those timed here. Atoms count as bonded within 1.22 times the sum of their covalent radii plus 0.1 Å, and hollows of different stacking aren't told apart.", "search": "The learned potential PET-MAD began 36 scans and 80 guesses with the bonds half made, and refined the lowest, which it also tried at 24 other places. Another learned potential climbed from 32 copies of the lowest tops. DFT tried 2 of the lowest paths, and a lower one may exist. Moves between sites and conformers are taken to be faster than the step. One calculator jumped between all these structures, which is the likely cause of any warning on its trajectory's energy.", "known_errors": ["Against 15 barriers of small molecules on Ru, Rh, Ir and NiAl, derived from measurements (three are those of functionals that match molecular beams, one of them RPBE), the mean absolute error was 0.41 eV (46% of the mean size) in rev-vdW-DF2, 0.50 (55%) in r²SCAN+rVV10, 0.35 (39%) in optB88-vdW and 0.16 (18%) in RPBE. On average rev-vdW-DF2 put the 7 from the gas 0.56 eV (77%) too low, the 5 splittings on the surface 0.29 eV (31%) too low and the 3 recombinations 0.28 eV (22%) too high. In rev-vdW-DF2, 29 differences between them of over 0.2 eV (0.87 on average) were 58% off, and 86% had the right sign. So rev-vdW-DF2 missed our pass mark (0.2 eV and 25%, with differences under 50% off and 85% right in sign). RPBE met it. Trends between faces are barely tested. No measured case had a halogen, a precursor or a large ligand, or was on Mo or a silicide.", "In all 26 whole reactions that were checked against tabulated enthalpies (of metal halides, carbonyls and RuO₄), all four methods put the way from the gaseous precursor to the film too far uphill, by a mean 1.6 to 1.9 eV a molecule (47% to 57% of the mean size). Their spread doesn't show this error, and how it's shared among the steps is unknown.", "A random 162 steps were searched again on PET-MAD alone, about three times as hard and from another seed. In rev-vdW-DF2 its top was over 0.1 eV lower (about 14% of a typical barrier) in 24, and that much higher in 11. Only 10 of the lower ones were converged saddles that lead to the products, and those were at most 0.5 eV lower.", "As a test of the program alone, VASP made r²SCAN+rVV10 single points on the same structures for 1099 steps of smaller fragments without spin. Its barriers differed from our DFT code's by a mean 0.004 eV (0.6% of their mean size), and by at most 0.03."], "outcome": "The top is a saddle that was converged on DFT's forces, with a negative curvature along its mode. DFT relaxations from its two sides gave the structures before and after it. Those could stop at 0.05 eV/Å, so either may be a shelf and no true minimum.", "top_above_the_reactants_eV": {"rev-vdW-DF2": 1.91, "r²SCAN+rVV10": 2.02, "optB88-vdW": 1.94, "RPBE": 2.02, "range": "0.11 eV, 6% of their mean size (0.11 eV without RPBE)"}, "reaction_energy_eV": {"rev-vdW-DF2": 1.26, "r²SCAN+rVV10": 1.34, "optB88-vdW": 1.26, "RPBE": 1.25, "range": "0.09 eV, 7% of their mean size (0.08 eV without RPBE)", "signs": "agree"}, "rates": {"about": "By transition-state theory, at kT/h over the highest in free energy of the top and the two sides, with no tunnelling, diffusion or count of equivalent paths. Where two fragments meet, a constant is per site, and is to be multiplied by both coverages. The adsorbate's atoms vibrate harmonically on a rigid slab, with imaginary modes and those under 50 cm⁻¹ raised to that, which understates the entropy of what is loosely bound.", "°C": [200, 300, 400], "forward": {"rev-vdW-DF2_zero_point_change_to_the_top_eV": -0.18, "rev-vdW-DF2_prefactor_over_the_top_at_300_°C_per_s": "4.4e+12", "log10_rate_constant_per_s": {"rev-vdW-DF2": [-5.8, -2.5, -0.2], "r²SCAN+rVV10": [-6.9, -3.5, -1.0], "optB88-vdW": [-6.1, -2.8, -0.5], "RPBE": [-7.0, -3.5, -1.1], "range": [1.2, 1.0, 0.9], "range_without_RPBE": [1.1, 1.0, 0.8]}}, "backward": {"rev-vdW-DF2_zero_point_change_to_the_top_eV": -0.04, "rev-vdW-DF2_prefactor_over_the_top_at_300_°C_per_s": "1.6e+12", "log10_rate_constant_per_s": {"rev-vdW-DF2": [5.7, 6.9, 7.7], "r²SCAN+rVV10": [5.4, 6.6, 7.4], "optB88-vdW": [5.4, 6.6, 7.4], "RPBE": [4.5, 5.8, 6.8], "range": [1.2, 1.1, 0.9], "range_without_RPBE": [0.3, 0.3, 0.3]}}}, "in_rev-vdW-DF2": {"apart": {"Ta(NH3)Cl2*": "Ta to 2 N and 4 Ta; Cl to 1 Ta", "Ta(HCl)(NH2)Cl*": "Ta to 2 N and 4 Ta; N to 1 Ta"}, "along_the_path": {"before": {"eV_against_the_top_on_the_structures_mesh": -1.88, "parting_N4–H7_Å": 1.03, "forming_Cl3–H7_Å": 3.63, "bonded": "Ta to 2 N and 4 Ta; Cl to 1 Ta"}, "top": {"eV_against_the_top_on_the_structures_mesh": 0.0, "parting_N4–H7_Å": 1.79, "forming_Cl3–H7_Å": 1.38, "bonded": "Ta to 2 N and 4 Ta; Cl to 1 Ta; N to 1 Ta"}, "after": {"eV_against_the_top_on_the_structures_mesh": -0.54, "parting_N4–H7_Å": 3.96, "forming_Cl3–H7_Å": 1.33, "bonded": "Ta to 2 N and 4 Ta; Cl to 1 Ta; N to 1 Ta"}}, "at_the_top": {"bonds_to_the_slab_Å": {"Ta1–N(s)": [2.02, 2.1], "Ta1–Ta(s)": [2.81, 3.0, 3.13, 3.3], "Cl3–Ta(s)": [2.75], "N4–Ta(s)": [2.4]}, "own_bonds_Å": {"Ta1–Cl2": 2.36, "Ta1–Cl3": 2.91, "Ta1–N4": 2.22, "N4–H5": 1.03, "N4–H6": 1.03, "Cl3–H7": 1.38}, "bader_charge_e": 0.37, "bader_charges_e": {"Ta1": 1.62, "Cl2": -0.64, "Cl3": -0.4, "N4": -1.28, "H5": 0.35, "H6": 0.38, "H7": 0.34}, "work_function_eV": {"clean": 4.28, "with_it": 4.44}, "d_band_centre_of_the_bonded_atoms_when_clean_eV": 0.95, "largest_move_of_a_slab_atom_Å": 0.14, "wavenumbers_cm-1": "297i 42 75 79 103 120 134 142 167 231 329 405 476 551 622 745 884 1493 1839 3271 3387", "structure_Å": "Ta1 0.00 0.00 1.02; Cl2 -0.68 -0.61 3.20; Cl3 2.62 -0.06 2.27; N4 0.60 2.07 1.54; H5 1.49 2.58 1.60; H6 -0.08 2.60 2.09; H7 1.75 0.99 2.40; Ta(s) -1.59 0.18 -1.29; Ta(s) 0.40 -2.47 -0.86; Ta(s) 0.39 2.75 -0.76; N(s) 0.50 0.69 -0.90; Ta(s) 2.59 0.05 -0.48; N(s) -1.13 -1.40 0.11"}}, "notes": ["Past the top further bonds part, to give Ta(NH2)Cl* + HCl*, so the path doesn't end at the equation's products, and any backward rate follows only from detailed balance."], "run_times": ["a search for a fragment's poses with the learned potential PET-MAD (103 atoms): 659 s on 16 vCPUs (Intel Xeon).", "a search for a step's saddles with the learned potential PET-MAD (103 atoms): 4,047 s on 16 vCPUs (Intel Xeon).", "rev-vdW-DF2 search for a saddle and its ends in our DFT code, with the learned potential PET-MAD choosing the steps, 2 runs (103 atoms): 1,800 to 5,714 s each on 16 vCPUs (AMD EPYC, Intel Xeon).", "rev-vdW-DF2 relaxation of a slab in our DFT code (96 atoms): 72 s on 16 vCPUs (AMD EPYC).", "rev-vdW-DF2 single point on a slab in our DFT code, with a search for lower electronic states, 3 runs (96 to 103 atoms): 51 to 1,028 s each on 16 vCPUs (AMD EPYC, Intel Xeon).", "r²SCAN+rVV10 single point on a slab in our DFT code, with a search for lower electronic states, 2 runs (96 to 103 atoms): 342 to 514 s each on 16 vCPUs (AMD EPYC, Intel Xeon).", "optB88-vdW single point on a slab in our DFT code, with a search for lower electronic states, 2 runs (96 to 103 atoms): 78 to 213 s each on 16 vCPUs (AMD EPYC, Intel Xeon).", "RPBE single point on a slab in our DFT code, with a search for lower electronic states, 2 runs (96 to 103 atoms): 122 to 153 s each on 16 vCPUs (AMD EPYC, Intel Xeon).", "searches for saddles and their ends with a learned potential, and not DFT (103 atoms): 38 s on one shared H100.", "rev-vdW-DF2 force constants of an adsorbate by finite differences in our DFT code, 2 runs (103 atoms): 425 to 917 s each on 16 vCPUs (AMD EPYC)."]}